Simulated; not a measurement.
{"formula": "Cu4MnSe4", "space_group": "I-42m", "property": "magnetic moments under pressure", "method": {"name": "r²SCAN, from cells of slightly less and more volume with the shape and atoms relaxed, at 0 K", "program": "dft", "known_error": "In our tests of r²SCAN on three strongly magnetic metals, the net moment's fall with pressure was within 12% of the measured one in two of them, but three times too small in YFe₂, and in 29 crystals whose d ln m/d ln V was 1 or more, another meta-GGA found no magnetic order in half, and typically differed by a factor of two in the rest."}, "notes": ["The remaining notes are on the crystal's structure and ground state.", "r²SCAN can give a metal moments that are too large, or that the real one lacks, and can choose the wrong order."], "structure": {"cell": {"a": 5.568, "c": 11.256}, "sites": [["Cu", "4c", 0, 0.5, 0], ["Cu", "4e", 0, 0, 0.2423], ["Mn", "2a", 0, 0, 0], ["Se", "8i", 0.244, 0.244, 0.3739]], "relaxed_in": "r²SCAN", "starting_structure": "a calculated one from the Alexandria database"}, "values": {"log_moment_slope_with_log_volume": 0.67, "hydrostatic_bulk_modulus_GPa": 67.8}, "ground_state": {"method": "r²SCAN", "program": "dft", "energy_above_hull_meV_per_atom": 21, "magnetic_order": "ferromagnetic"}, "notes_on_the_results": {"notes": ["With 2% less and more volume (steps of 0.02 in ln V), and the shape and atoms relaxed, in the same magnetic order, the pressure changes by +1.42 and −1.29 GPa, which is a bulk modulus of 67.8 GPa. Each 1% of volume changes a by 0.36% and c by 0.28%.", "The integral of the spin density's size, which is 0.56 μB per atom, changes by −1.32% when squeezed and by +1.34% when stretched, so d ln m/d ln V is 0.67. The net moment changes by +0.022 and −0.024 μB per formula unit."]}, "run_times": {"this_property": ["r²SCAN relaxation in a fixed cell, 5 runs (9 atoms, 600 k-points, spin-polarised): from 43 s (2 steps) to 85 s (4 steps) on 16 vCPUs (AMD EPYC), summing to 4.5 min."]}}